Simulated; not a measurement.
{"film": "amorphous In–Zn oxide (In:Zn = 1:2)", "defect": "one added H", "method": "Plane-wave PAW DFT in VASP 6.6.1, with the potentials In_d, Ga_d_GW, Zn, O and H, at 450 eV, in a periodic amorphous cell of about 72 metal atoms, made self-consistent at the one k-point (¼, ¼, ¼). Each run begins with a rough one in PBEsol, which in a charged cell gives a BRMIX warning, as it starts from neutral atoms. Every run is a single point at a structure that r²SCAN relaxed in our DFT code, in a cell that a learned potential had quenched. A defect's structure is a minimum from a search about one site. It needn't be the lowest there, nor its charge the stable one. The cell has one defect for about 100 O, and a uniform background cancels any charge. Its O are matched to the perfect film's by the least movement, which also names any vacant site, and a distance from the defect is from the nearest of that site and its H. r²SCAN and LAK are meta-GGAs, and HSE06 is a screened hybrid. A shift is a core electron's binding energy, as XPS sees it, less its element's mean in the perfect cell. An initial-state shift has no hole, and is that of the depth of r²SCAN's 1s level, for the metals too. A shift with the hole comes from the cost in total energy of taking an electron from one atom's O 1s, In 3d, Ga 2p or Zn 2p shell and out of the cell, while the valence electrons relax, without spin, and the atoms and the other core electrons are held. That cost less the 1s level's depth is set against its mean over eight O, or two atoms of that metal, drawn at random from the perfect cell, and the difference is added to the initial-state shift. A defect's cell is aligned with the perfect one on the levels of the half of the atoms that lie furthest from the defect. The atoms described are any hydroxyl's O, the nearest metal to any H on metal and, where electrons are trapped, the nearby metal or pair of metals whose spheres gain most s electrons in r²SCAN. Beside an H, those must also match the metals that hold the electrons in our DFT code. If that leaves no O or no metal, the most changed one is added, which is that within 4 Å whose 1s level the defect moves most, up or down. In, Ga and Zn count as bonded to O within 2.65, 2.35 and 2.5 Å, and to H within 2.45, 2.2 and 2.25, and H to O within 1.3.", "film's_making": "The film is modelled by 7 cubic, periodic and stoichiometric cells of 156 atoms, with no surface and no hydrogen of their own. A learned potential cooled each from a melt, at 10 K/ps from 1,900 to 700 K, at no pressure. 1 more of this film's cells was dropped for beginning to crystallise. r²SCAN relaxed the cells to zero pressure, though a cube keeps a shear stress of about 1 GPa, and aged them: it put a vacancy (neutral, and +2) or a proton at each O, or a hydride beside each metal atom, relaxed, undid that and relaxed again, and kept any form that was over 0.04 eV lower with no O–O or metal–metal bond. A wider search can still find lower ones. A sputtered or ALD film isn't made so, and its structure may differ.", "known_errors": "An initial-state shift can have the wrong sign beside a defect: in our first 450 or so defects, r²SCAN's hole added 0.4 to 1.0 eV at a hydroxyl, and took 0.3 to 1.0 eV from a metal with trapped electrons, 0.2 ± 0.1 from a hydride's metal and 0.1 ± 0.2 from an O beside a vacancy. Beside a charged defect that was alone, with no free carriers, the shifts would be roughly 0.2 eV higher for each positive charge and lower for each negative one, which can be 100% of them, and that isn't added. The few drawn atoms leave the zero of the shifts with a hole unsure by about 0.04 eV, or 8% of a shift of 0.5 eV. In five defects' cells, a cutoff of 600 eV or four k-points moved r²SCAN's shifts by at most 0.01 eV, or 2% of their mean size. Between gases, such shifts were within about 5% of those of PySCF with all electrons, though each metal had only two or three gases. No larger cell was tried, and no second code has repeated a film.", "lab_check": "Against hydroxyls' measured O 1s shifts in eight crystalline hydroxides and oxyhydroxides, r²SCAN's were 14% (0.16 eV) off on average, mostly too small, which passes our bar of 25%. LAK's and HSE06's were 12% off. In amorphous InGaZnO₄, ZnGa₂O₄ and ZnAl₂O₄, seven separations of O 1s from a metal's line, less the same in that metal's own oxide, were 92% (0.23 eV) off in r²SCAN, which misses that bar, though the sources themselves scatter by 0.1 to 0.3 eV. The shifts of metal–metal bonds in GaSe and InSe had the right sign and were 33% too small, but are too few for a test. No shift at a vacancy or a hydride was checked.", "series": "XPS shifts: added H atoms in amorphous In–Zn oxide (In:Zn = 1:2)", "cell": {"name": "cell 1, site 154", "atoms_with_no_defect": "In24 Zn48 O84", "side_Å": 12.46, "film's_density_g/cm³": 6.17}, "charge": "−1", "hydrogen_is": "a hydroxyl", "atoms_within_4_Å_of_the_defect_or_described_below,_by_their_numbers_in_this_cell,_xyz_in_Å": "H 156: 0.00 0.00 0.00; O 72: 0.57 -0.65 0.48; O 99: -1.54 0.95 -0.38; Zn 66: -0.54 -0.87 2.10; Zn 26: 2.06 -1.27 -0.92; Zn 48: -0.22 2.59 -0.06; Zn 33: -2.31 -0.90 -0.89; O 83: 1.16 1.99 -1.39; Zn 40: 2.19 -0.01 1.65; In 20: -0.75 -2.90 -0.24; Zn 64: 0.76 0.92 -2.89; O 130: 3.20 0.07 -0.10; O 85: 0.71 0.22 3.14; O 74: 1.40 -0.93 -2.78; O 154: -2.15 0.22 2.59; O 139: -0.55 2.82 1.90; Zn 39: -2.07 2.02 -1.94; In 14: -3.13 1.28 1.11; O 120: 1.35 -3.18 -0.94; In 2: 3.05 2.12 -0.48; O 116: -1.13 1.21 -3.44; O 115: -3.99 -0.28 -0.09", "about_this_form": ["In r²SCAN this form's highest filled level lies over the conduction edge or within 0.3 eV of it, so in a larger cell the band may take its electrons.", "Its H is bonded as at charge +1, and metals nearby trap the two further electrons. Except in Ga-rich films with no In, such forms nearly always lie over their site's form at +1 in HSE06, even with the Fermi level at the conduction edge."], "atoms": [{"line": "O 1s of atom 72", "is": "a hydroxyl's O", "neighbours_(and_how_many_O_each_metal_has)": "Zn at 1.98 Å (4 O), Zn at 2.10 Å (5 O), Zn at 2.14 Å (5 O); H at 0.986 Å", "from_the_defect_Å": 0.99, "in_the_perfect_film": "Zn at 1.91 Å (4 O), Zn at 2.00 Å (4 O), Zn at 2.03 Å (4 O), In at 2.09 Å (5 O)", "moved_from_there_Å": 1.28, "initial-state_shift_in_r²SCAN_eV": 0.81, "of_which_the_change_from_the_perfect_film_eV": 0.27, "shift_with_the_hole_eV": {"r²SCAN": 1.38, "LAK": 1.47, "HSE06": 1.35}}, {"line": "In 3d of atom 20", "is": "a metal with a share of the trapped electrons", "neighbours": "O at 2.15, 2.21, 2.24 and 2.62 Å; nearest metal Zn at 2.62 Å", "from_the_defect_Å": 3.01, "in_the_perfect_film": "O at 2.06, 2.07, 2.09, 2.21 and 2.33 Å; nearest metal Zn at 3.05 Å", "moved_from_there_Å": 0.47, "s_electrons_gained_in_r²SCAN": 0.17, "initial-state_shift_in_r²SCAN_eV": 0.39, "of_which_the_change_from_the_perfect_film_eV": 0.12, "shift_with_the_hole_eV": {"r²SCAN": -0.34, "LAK": -0.33, "HSE06": -0.43}}, {"line": "Zn 2p of atom 33", "is": "a metal with a share of the trapped electrons", "neighbours": "O at 1.96, 2.06 and 2.07 Å; nearest metal In at 2.62 Å", "from_the_defect_Å": 2.63, "in_the_perfect_film": "O at 1.94, 1.96, 2.03 and 2.04 Å; nearest metal Zn at 2.96 Å", "moved_from_there_Å": 0.29, "s_electrons_gained_in_r²SCAN": 0.06, "initial-state_shift_in_r²SCAN_eV": 0.68, "of_which_the_change_from_the_perfect_film_eV": 0.54, "shift_with_the_hole_eV": {"r²SCAN": -0.03, "LAK": -0.12, "HSE06": -0.13}}], "other_atoms_within_4_Å": {"columns": "the atom (and its neighbours), its distance from the defect in Å, its initial-state shift in r²SCAN, and the change in that from the perfect film, in eV", "rows": ["O 99 (InZn3) 1.85 -0.10 0.17", "Zn 66 (4 O) 2.34 0.24 0.28", "Zn 26 (5 O, was 4 O) 2.59 -0.10 -0.30", "Zn 48 (5 O) 2.60 0.05 0.16", "O 83 (InZn2) 2.69 -0.39 0.00", "Zn 40 (5 O, was 4 O) 2.74 -0.19 -0.39", "Zn 64 (4 O) 3.13 -0.03 0.08", "O 130 (InZn3) 3.20 -0.13 -0.60", "O 85 (InZn3) 3.23 -0.44 -0.51", "O 74 (InZn4, was InZn3) 3.25 -0.07 0.26", "O 154 (In2Zn2) 3.37 -0.03 -0.01", "O 139 (In3Zn) 3.45 -0.05 0.04", "Zn 39 (4 O) 3.48 -0.03 0.01", "In 14 (5 O) 3.56 -0.29 0.01", "O 120 (In3Zn) 3.58 0.37 0.26", "In 2 (5 O) 3.75 0.00 -0.23", "O 116 (Zn4) 3.82 0.29 0.17", "O 115 (InZn3) 4.00 0.03 -0.07"]}, "initial-state_shifts_in_r²SCAN_of_the_cell's_83_O_other_than_a_hydroxyl's": {"mean_change_from_the_perfect_film_of_the_10_within_4_Å_eV": -0.03, "greatest_eV": {"here": 0.65, "at_the_same_sites_in_the_perfect_film": 0.64}, "number_over_+0.8_eV": {"here": 0, "at_the_same_sites_in_the_perfect_film": 0}}, "rough_addition_to_the_shifts_beside_the_defect_if_it_were_alone,_with_no_background_or_free_carriers,_as_a_point_charge_in_the_film's_calculated_static_permittivity_eV": -0.19, "mean_seconds_for_one_hole_on_16_vCPUs,_with_the_last_two_starting_from_r²SCAN's_orbitals": {"the start in PBEsol": 241, "r²SCAN": 446, "LAK": 473, "HSE06": 1956}, "run_times": ["r²SCAN ground state, with core levels and field gradients, in VASP, 2 runs (156 to 157 atoms): 540 to 585 s each on 16 vCPUs (AMD EPYC).", "single points with a core hole in r²SCAN, then LAK, then HSE06, in VASP, 3 runs (157 atoms): 2,816 to 3,643 s each on 16 vCPUs (AMD EPYC, Intel Xeon).", "LAK ground state, with core levels and field gradients, in VASP (157 atoms): 781 s on 16 vCPUs (AMD EPYC).", "HSE06 ground state, with core levels and field gradients, in VASP (157 atoms): 2,465 s on 16 vCPUs (Intel Xeon)."]}